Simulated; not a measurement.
{"film": "MoSi2", "face": "tetragonal MoSi₂(112)", "precursor": "MoBr4", "co_reactants": ["SiH3CH3"], "about": "A calculated cycle of thermal atomic layer deposition (ALD), in growth on one face of the film itself, so it says nothing of nucleation on another material. Its values are calculated, and use a measurement only where they say so. The precursor and the process may never have been tried, and volatility wasn't calculated. * marks an adsorbed species, (g) a gas and (s) a solid. Formulas show which atoms are joined, and no multiple bonds.", "caveat": "In rev-vdW-DF2's tests of this slab with Cl, CO and an adatom, a finer k-mesh than the energies' moved an energy of adsorption by up to 0.02 eV (1.8%), a wider cell (where the site was the same) by 0.03 eV (2.3%), and more held layers by 0.09 eV (7.4%), where the percentages are of those energies' mean size. Its outer atoms shift off their symmetric places, in patterns that lie within 0.02 eV a cell of one another. The film is taken to be this form of the crystal, though it may grow in another, or be amorphous.", "series": ["Thermal ALD on tetragonal MoSi₂(112) with SiH3CH3, in which the metal's precursor changes", "Thermal ALD on tetragonal MoSi₂(112) from MoBr4, in which the co-reactant changes", "Thermal ALD from MoBr4 and SiH3CH3, in which the film or its face changes"], "conditions": "MoBr4 at 10 Pa for 2 s, then SiH3CH3 at 100 Pa for 10 s, each followed by 5 s in vacuum.", "method": {"slab": "The slab was cut from the crystal at rev-vdW-DF2's lattice (a = 3.215, c = 7.867 Å), and is 8.3 Å thick, with its lowest 57% of atoms held and Si outermost. In rev-vdW-DF2 it had the lowest surface energy of 19 endings of 9 low-index faces that aren't polar, each in its smallest cell, at chemical potentials midway between those of the film's equilibria with its two neighbouring solids.", "dft": "Plane-wave PAW DFT in our DFT code. Each adsorbed fragment and each step was calculated alone on a slab about 11 to 14 Å wide. Learned potentials proposed poses and paths, and rev-vdW-DF2 gave the structures and the adsorbates' harmonic vibrations. r²SCAN+rVV10, optB88-vdW and RPBE are single points on those. optB88-vdW is close kin to rev-vdW-DF2, so their agreement shows little. RPBE has no dispersion, and can leave a molecule unbound on those structures, which acts as a false barrier to its landing, so its kinetics means little for bulky precursors.", "network": "The steps were listed by rule: the loss of each ligand, the scissions of small fragments, chosen transfers of H and of ligands, and the ways to volatile products. A step outside that list may be faster. A metal complex or silane that any of our cycles doses is taken only in the pose in which it lands, even where a step makes it on the face. Some have a form that is lower by 0.2 to about 2 eV, so such a step can be far too slow. No step here joins C* to C2*, which can matter. ", "rates": "Harmonic transition-state theory, on the adsorbates' own modes less a saddle's lowest, with those under 50 cm⁻¹ raised to that, and ideal gases with their full entropy. There's no tunnelling, and equivalent paths count once. Diffusion and a molecule's landing in its adsorbed state are assumed to have no barrier. An atom joins or leaves a solid, with no barrier, as a bare adatom. On a flat face a lone one usually lies well above the solid, so the last ligand may leave more easily at a real step or island. A metal atom can also do so with one of the face's O, as at a kink, and in a further run with one halogen. Either can give etching, which may or may not be real. Where DFT's layers of a compound film's own elements, or of Al or Zn, gather into islands, atoms also pass straight between those and the solids, which can speed etching as well as growth, though a step's values are a lone adatom's. Other atoms first have to leave theirs.", "simulation": "Our own mean-field rate equations, with 15 sites a nm² and nothing fitted to measurements, ran from the clean face for up to 100 cycles. Residues can go on building up for thousands, so even a growth that isn't marked as still changing may later fall, or stop. By-products never return, one with a metal, Si or B but no C or H leaves no faster than its vapour pressure in that functional allows (where it isn't also a reactant, and the calculated solids and 100 Pa of O2 can make it up; RPBE's is often many powers of ten above the others', and can give false etching), and the face keeps its structure. In a cycle, residues stay on top and block the face, and a solid that their chemical potentials favour is only noted. The precursor was also run by itself, on the steps that all its cycles on this face share, and once more with its metal's carbides, nitrides, oxides and phosphides free to grow and one atomic layer of the film within reach. Any carbon of its own can also become graphite, with no barrier, in a third such run, and in no other. In those three its own O, and its N except on a nitride, are crowded as its other fragments are. No other solid has a surface of its own, so the model can miss the growth of an oxide that ends a real window. The cycles ended sooner only where they repeated exactly, or were very slow to integrate. Any others are marked as still changing if their deposit varied by over 5% plus 0.005 atoms a nm² in the last 30, unless they swing. A swing's mean can depend on the time steps. The metal and each calculated compound of the film's two elements can grow, with no barrier to nucleation or to mixing, though a bare metal atom reaches a compound only through its pure solid, and one atomic layer of the earlier film can react in each cycle, or in the whole of a reactant's run by itself. Many windows rest on that depth. Si or B that nothing takes up stays adsorbed, so its dose limits itself by assumption. Bare foreign adatoms that are under 1e-20 a site name no solid, unless the face also holds islands of them, or bare carbon chains.", "crowding": "A fragment's binding weakens as in DFT's layers of it, or of one with the same two or more atoms other than H, and steeply beyond the densest, which a small cell can make too sharp for a large ligand. Any other, and NH3, is raised by the layer's spreading pressure times its van der Waals footprint, and if it's volatile by at most its binding. Any attraction in DFT's layers is left out, unless single atoms gather into islands. A gas with a calculated vapour pressure counts as volatile above 1e-4 Pa, a sharp switch that can itself start or stop the growth. Only this cycle's own layers lend their curves, so another cycle on this face may crowd the same fragment differently. A molecule that may lie on top of the layer takes almost no room, so one that evaporates slowly can pile up past a layer. A metal complex's saddle is raised as its reactants are, and any other by the mean of its two sides. There are no hydrogen bonds between unlike species, so NH3 and H2O are hindered too much. In 5678 of our rev-vdW-DF2 calculations of a fragment or a saddle in a layer of another, made after this rule was chosen, the mean rise was 0.52 eV, and 0.80 eV by this rule, whose mean error was 0.50 eV (77% of the rises' mean size). 40% of those layers were of O, CO, Cl or F, and 75% on pure metals. A full layer can jam, since a step's products need their whole size in it, which can give a false lack of growth. Growth can be very sensitive to those sizes: making one residue 7% smaller cut one cycle's a hundredfold, and giving fragments that differ only in H their own sizes, in place of one, moved some onsets by over 200 K, in several functionals alike. The model also assumes that H crowds only H, that bare metal atoms crowd only each other, that a co-reactant's own O, N, halogen, Si, B, Al or Zn species crowd only each other (but for O beside a halide or oxide precursor), and that all the rest crowd each other. In DFT's layers those groups do crowd each other. The assumption stands in for a real layer's defects and for reactions on top of it, so the groups' amounts can add up to more than a real face holds. One further run has a single group."}, "checks_against_measurements": ["This model missed our pass mark against published processes (70% of each outcome right, and temperatures within 50 K, better than guessing their median and 75% in order). So did an earlier version, whose cases guided its changes. It ran at its own doses, on flat faces, and is fitted to no case, but wasn't built blind to any. Growth counted, self-limited or not, at any temperature that the paper tried, unless one foreign solid stayed favoured. The figures are rev-vdW-DF2's. Its new cases are too few for a pass. Of 6 processes that grew the metal, it grew it in 3, but all of those are just old cases with one more dose. In 6 that grew an oxide or a nitride, it grew no metal, but nothing else either. For 7 precursors, its temperatures of decomposition were a mean 219 K from the published ones (42% of the absolute temperature; +162 K with its sign), or 120 K (23%; +40 K) if their carbon can become graphite, against 85 K for guessing their median. Many of the published ones are only upper bounds, and one is disputed. On the old cases, which are no test of the changes, it grew the metal in 19 of the 24 that did (RPBE in 4, and rev-vdW-DF2 in 2 if every adsorbate crowds every other), and wrongly in 3 of the 11 that didn't. It was off by 78 K (16%; +58 K) in 18 lowest reported temperatures of growth, against 47 K for guessing, and by 267 K (50%; +255 K) in 8 of decomposition, or 126 K (24%; +37 K) with graphite, against 86 K. Temperatures outside 50 to 650 °C count as those ends, and without graphite 9 of the 15 precursors didn't decompose below 650 °C. Most of the processes that grew the metal burn the ligands of Ru, Rh or Ir, and none confirms the model's growth from a chloride, or of a silicide or an aluminide.", "Against the tabulated enthalpies of 26 whole reactions of 12 precursors (halides, carbonyls and RuO₄), for each molecule of precursor, the mean absolute error was 1.57 eV (47% of the mean size) in rev-vdW-DF2, 1.59 (47%) in r²SCAN+rVV10, 1.94 (57%) in optB88-vdW and 1.76 (52%) in RPBE. Every one was too far uphill in every method, so the methods' spread doesn't show this error. VASP repeated three of them in all but RPBE, and was a further 0.05 to 0.36 eV uphill (2% to 13% of the error). In rev-vdW-DF2, 93 differences between them of over 0.3 eV (5.1 on average) were 15% off, and 95% had the right sign. So rev-vdW-DF2 missed our pass mark (0.5 eV and 15%). For 3 that burn two precursors' ligands, the mean absolute error was 5.53 eV (8.9% of the mean size) in rev-vdW-DF2, 4.46 (7.1%) in r²SCAN+rVV10, 5.67 (9.1%) in optB88-vdW and 4.88 (7.8%) in RPBE. So rev-vdW-DF2 missed our pass mark (the same).", "Against 15 barriers of small molecules on Ru, Rh, Ir and NiAl, derived from measurements (three are those of functionals that match molecular beams, one of them RPBE), the mean absolute error was 0.41 eV (46% of the mean size) in rev-vdW-DF2, 0.50 (55%) in r²SCAN+rVV10, 0.35 (39%) in optB88-vdW and 0.16 (18%) in RPBE. On average rev-vdW-DF2 put the 7 from the gas 0.56 eV (77%) too low, the 5 splittings on the surface 0.29 eV (31%) too low and the 3 recombinations 0.28 eV (22%) too high. In rev-vdW-DF2, 29 differences between them of over 0.2 eV (0.87 on average) were 58% off, and 86% had the right sign. So rev-vdW-DF2 missed our pass mark (0.2 eV and 25%, with differences under 50% off and 85% right in sign). RPBE met it. Trends between faces are barely tested. No measured case had a halogen, a precursor or a large ligand, or was on Mo or a silicide.", "Against 9 binding energies of H, O and small molecules on Ru, Rh and Ir, derived from measurements, the mean absolute error was 0.33 eV (29% of the mean size) in rev-vdW-DF2, 0.49 (43%) in r²SCAN+rVV10, 0.33 (29%) in optB88-vdW and 0.29 (25%) in RPBE. In rev-vdW-DF2, all of them were too strong. RPBE's error is mostly that of NH₃ and two alkanes, which it binds too weakly or not at all. In rev-vdW-DF2, 7 differences between them of over 0.2 eV (0.61 on average) were 25% off, and 100% had the right sign. So rev-vdW-DF2 missed our pass mark (0.2 eV and 25%, with differences under 50% off and 85% right in sign). Trends between faces are barely tested. No measured case had a halogen, a precursor or a large ligand, or was on Mo or a compound."], "this_network": {"fragments": 48, "steps": {"with a saddle": 70, "with an estimated top": 4}, "layers": 11}, "how_steps_are_given": "Each functional's list is the reaction energy and the barrier (electronic, in eV), and log10 of the rate constant per second at 200, 300 and 400 °C. All are for the bare face, and count from reactants that lie apart, so crowding changes them. A rate is the constant times each reactant's coverage, and a landing's is for one site at its dose's pressure. The bonds and the prefactor are rev-vdW-DF2's, and the prefactor goes with the electronic barrier at 300 °C. The lists of fastest steps rank only scissions, chosen transfers and desorption, and not additions or most other reverse steps, which may be faster.", "cycle": {"simulation": "rev-vdW-DF2's at 350 °C", "outcome": "self-limited growth; a dose converts or removes nearly all of the main solid within reach, so the amounts may depend on that assumed depth", "its last cycle's balance for each Mo atom, to two figures, without traces but with side reactions, which an endless supply of gas can make huge": "MoBr4(g) + 3.4 SiH3CH3(g) → MoSi2(s) + 0.26 SiBr4(g) + 1.1 SiBr2(g) + 0.32 C2H4(g) + 0.44 C2H2(g) + 5.9 H2(g) + 0.68 HBr(g) + 1.8 CH3(g)", "route": "One closed route along that cycle's net flows, for one unit of MoSi2. Others run beside it, so its net reaction needn't be the balance.", "net": {"reaction": "MoBr4(g) + 4 SiH3CH3(g) → MoSi2(s) + 2 SiBr2(g) + 6 H2(g) + 4 CH3(g)", "electronic energy, and free energy at 200, 300 and 400 °C with each gas at 1 bar, in eV": {"rev-vdW-DF2": [7.43, 2.56, 1.7, 0.82], "r²SCAN+rVV10": [7.85, 2.98, 2.11, 1.24], "optB88-vdW": [7.93, 3.06, 2.2, 1.32], "RPBE": [7.57, 2.7, 1.84, 0.96]}, "agreement": "The functionals agree on the sign at 300 °C, where they differ by up to 0.50 eV, or 25% of its mean size.", "by_other_methods": {"about": "Enthalpy at 298 K, partly from measurement. The gases and the solid's free atoms are in each method, in Gaussians, with rev-vdW-DF2's vibrations. The atoms condense by their elements' measured enthalpies of sublimation (CRC Handbook, 2000), and a compound forms from its elements in rev-vdW-DF2. It has no spin–orbit coupling, whose lowering of a heavy atom would put deposition further downhill. No rate or simulation uses it. Against the tabulated enthalpies of 12 reductions of gaseous halides and oxides by H₂, the mean absolute error was 0.46 eV (20% of the mean size) in ωB97M-V, 0.55 (23%) in ωB97M(2) and 0.35 (15%) in CCSD(T). So ωB97M-V missed our pass mark (0.5 eV and 15%). On the 26 reactions by which the slabs' methods were checked, the mean absolute error was 0.72 eV (21% of the mean size) in ωB97M-V, 0.85 (25%) in ωB97M(2) and 0.32 (9.4%) in CCSD(T). On the 3 that burn ligands, the mean absolute error was 1.68 eV (2.7% of the mean size) in ωB97M-V, 1.68 (2.7%) in ωB97M(2) and 0.32 (2.1%) in CCSD(T) (on the 1 that gave a value). No scored case had Rh or Ir.", "enthalpy_at_25_°C_eV": {"CCSD(T)": 6.15, "ωB97M-V": 6.35, "ωB97M(2)": 6.84}}}, "doses": [{"dose": "MoBr4", "sum": "MoBr4(g) + 7/3 Si* → 1/3 Mo3Si(s) + 2 SiBr2(g)", "steps": [{"step": "MoBr4(g) → MoBr4*", "rev-vdW-DF2": [-2.99, 0.0, 3.6, 3.6, 3.5], "r²SCAN+rVV10": [-3.01, 0.0, 3.6, 3.6, 3.5], "optB88-vdW": [-2.96, 0.0, 3.6, 3.6, 3.5], "RPBE": [-1.37, 0.0, 3.6, 3.6, 3.5]}, {"step": "MoBr4* → MoBr3* + Br*, with no saddle by assumption", "note": "Many starts of MoBr4* fell apart as they relaxed on the learned potential PET-MAD, so the simulation lets it split and rejoin with no saddle, beside any path that has one. DFT didn't test that.", "reaction_energy_eV": {"rev-vdW-DF2": -2.04, "r²SCAN+rVV10": -2.07, "optB88-vdW": -1.9, "RPBE": -2.21}}, {"step": "MoBr3* → MoBr2* + Br*", "rev-vdW-DF2": [-0.36, 0.08, 11.5, 11.6, 11.7], "r²SCAN+rVV10": [-0.48, 0.08, 11.5, 11.6, 11.7], "optB88-vdW": [0.07, 11.5, 11.6, 11.7], "RPBE": [-0.57, 0.06, 11.6, 11.8, 11.8], "bonds_at_the_saddle": "Mo–Br 2.92 Å", "log10_prefactor": 12.3}, {"step": "MoBr2* → MoBr* + Br*", "rev-vdW-DF2": [-0.04, 0.53, 7.0, 8.0, 8.7], "r²SCAN+rVV10": [0.02, 0.64, 5.8, 7.0, 7.8], "optB88-vdW": [-0.09, 0.51, 7.2, 8.2, 8.8], "RPBE": [-0.21, 0.52, 7.1, 8.0, 8.7], "bonds_at_the_saddle": "Mo–Br 3.16 Å", "log10_prefactor": 12.6}, {"step": "MoBr* → Mo* + Br*", "rev-vdW-DF2": [0.69, 0.91, 2.7, 4.4, 5.6], "r²SCAN+rVV10": [0.7, 1.0, 1.8, 3.6, 4.9], "optB88-vdW": [0.69, 0.92, 2.7, 4.4, 5.6], "RPBE": [0.68, 0.97, 2.1, 3.9, 5.2], "bonds_at_the_saddle": "Mo–Br 3.28 Å", "log10_prefactor": 12.4}, {"step": "Mo* → Mo(s)", "reaction_energy_eV": {"rev-vdW-DF2": -0.7, "r²SCAN+rVV10": -0.64, "optB88-vdW": -0.71, "RPBE": -0.48}}, {"step": "1/2 Mo(s) + Si* → 1/2 MoSi2(s)", "times": "2", "reaction_energy_eV": {"rev-vdW-DF2": -0.72, "r²SCAN+rVV10": -0.85, "optB88-vdW": -0.66, "RPBE": -0.72}}, {"step": "5/7 MoSi2(s) → 1/7 Mo5Si3(s) + Si*", "times": "7/5", "reaction_energy_eV": {"rev-vdW-DF2": 0.59, "r²SCAN+rVV10": 0.69, "optB88-vdW": 0.53, "RPBE": 0.58}}, {"step": "3/4 Mo5Si3(s) → 5/4 Mo3Si(s) + Si*", "times": "4/15", "reaction_energy_eV": {"rev-vdW-DF2": 0.75, "r²SCAN+rVV10": 0.87, "optB88-vdW": 0.73, "RPBE": 0.77}}, {"step": "Br* + Si* → SiBr*", "times": "2", "rev-vdW-DF2": [0.58, 0.79, 3.5, 5.0, 6.0], "r²SCAN+rVV10": [0.55, 0.84, 3.0, 4.6, 5.7], "optB88-vdW": [0.6, 0.75, 4.0, 5.4, 6.4], "RPBE": [0.61, 0.86, 2.8, 4.4, 5.5], "bonds_at_the_saddle": "Si–Br 2.42 Å", "log10_prefactor": 11.9}, {"step": "SiBr* + Br* → SiBr2*", "times": "2", "rev-vdW-DF2": [0.3, 0.46, 7.1, 8.0, 8.6], "r²SCAN+rVV10": [0.35, 0.57, 5.9, 7.0, 7.7], "optB88-vdW": [0.22, 0.4, 7.7, 8.4, 9.0], "RPBE": [0.43, 0.6, 5.5, 6.7, 7.5], "bonds_at_the_saddle": "Br–Si 2.45 Å", "log10_prefactor": 12.0}, {"step": "SiBr2* → SiBr2(g)", "times": "2", "rev-vdW-DF2": [2.22, 2.22, -5.4, -1.5, 1.2], "r²SCAN+rVV10": [2.57, 2.57, -9.2, -4.7, -1.5], "optB88-vdW": [2.19, 2.19, -5.2, -1.3, 1.4], "RPBE": [1.41, 1.41, 3.1, 5.5, 7.2], "log10_prefactor": 18.0}]}, {"dose": "SiH3CH3", "sum": "1/3 Mo3Si(s) + 4 SiH3CH3(g) → MoSi2(s) + 6 H2(g) + 4 CH3(g) + 7/3 Si*", "steps": [{"step": "SiH3CH3(g) → SiH3CH3*", "times": "4", "rev-vdW-DF2": [-0.32, 0.0, 5.1, 5.0, 5.0], "r²SCAN+rVV10": [-0.32, 0.0, 5.1, 5.0, 5.0], "optB88-vdW": [0.0, 5.1, 5.0, 5.0], "RPBE": [0.14, 0.14, 1.5, 1.9, 2.3]}, {"step": "SiH3CH3* → SiH2CH3* + H*", "times": "4", "rev-vdW-DF2": [-1.07, 0.37, 8.4, 8.9, 9.3], "r²SCAN+rVV10": [-1.24, 0.36, 8.4, 9.0, 9.3], "optB88-vdW": [-1.06, 0.45, 7.5, 8.2, 8.7], "RPBE": [-1.1, 0.51, 6.9, 7.7, 8.3], "bonds_at_the_saddle": "Si–H 1.69 Å", "log10_prefactor": 12.2}, {"step": "SiH2CH3* → SiHCH3* + H*", "times": "4", "rev-vdW-DF2": [-0.33, 0.26, 8.9, 9.3, 9.6], "r²SCAN+rVV10": [-0.43, 0.24, 9.1, 9.5, 9.7], "optB88-vdW": [-0.26, 7.6, 8.2, 8.7], "RPBE": [-0.14, 0.48, 6.6, 7.4, 8.0], "bonds_at_the_saddle": "Si–H 1.82 Å", "log10_prefactor": 11.6}, {"step": "SiHCH3* → SiCH3* + H*", "times": "4", "rev-vdW-DF2": [-0.26, 0.63, 6.6, 7.7, 8.5], "r²SCAN+rVV10": [-0.34, 0.66, 6.2, 7.4, 8.2], "optB88-vdW": [-0.17, 0.65, 6.3, 7.4, 8.3], "RPBE": [-0.31, 0.59, 7.0, 8.0, 8.8], "bonds_at_the_saddle": "Si–H 2.39 Å", "log10_prefactor": 13.2}, {"step": "SiCH3* → CH3* + Si*", "times": "4", "rev-vdW-DF2": [-0.4, 1.03, 2.2, 4.1, 5.4], "r²SCAN+rVV10": [-0.34, 1.13, 1.1, 3.1, 4.6], "optB88-vdW": [-0.42, 1.04, 2.1, 3.9, 5.3], "RPBE": [-0.43, 1.05, 2.0, 3.9, 5.2], "bonds_at_the_saddle": "C–Si 2.12 Å", "log10_prefactor": 13.1}, {"step": "1/5 Mo3Si(s) + Si* → 3/5 MoSi2(s)", "times": "5/3", "reaction_energy_eV": {"rev-vdW-DF2": -0.61, "r²SCAN+rVV10": -0.72, "optB88-vdW": -0.56, "RPBE": -0.61}}, {"step": "CH3* → CH3(g)", "times": "4", "rev-vdW-DF2": [2.84, 2.84, -12.7, -7.7, -4.2], "r²SCAN+rVV10": [2.8, 2.8, -12.2, -7.3, -3.9], "optB88-vdW": [2.82, 2.82, -12.5, -7.5, -4.1], "RPBE": [2.48, 2.48, -8.9, -4.6, -1.5], "log10_prefactor": 17.3}, {"step": "2 H* → H2*", "times": "6", "rev-vdW-DF2": [0.98, 1.68, -3.9, -0.9, 1.2], "r²SCAN+rVV10": [1.19, 1.86, -5.8, -2.5, -0.1], "optB88-vdW": [1.0, 1.76, -4.7, -1.6, 0.6], "RPBE": [0.97, 1.75, -4.6, -1.5, 0.7], "bonds_at_the_saddle": "H–H 0.95 Å", "log10_prefactor": 13.8}, {"step": "H2* → H2(g)", "times": "6", "rev-vdW-DF2": [0.06, 0.06, 11.5, 11.4, 11.4], "r²SCAN+rVV10": [0.06, 0.06, 11.5, 11.5, 11.4], "optB88-vdW": [0.08, 0.08, 11.3, 11.3, 11.2], "RPBE": [-0.02, 0.0, 12.3, 12.1, 12.0], "log10_prefactor": 12.0}]}]}, "competing_reactions": {"fastest_steps_of_each_reactant_and_ligand": {"MoBr4*": [{"step": "MoBr4* → MoBr3* + Br*", "rev-vdW-DF2": [-2.04, 0.05, 12.0, 12.1, 12.2], "r²SCAN+rVV10": [-2.07, 0.04, 12.2, 12.2, 12.3], "optB88-vdW": [-1.9, 0.04, 12.1, 12.2, 12.3], "RPBE": [-2.21, 0.0, 13.0, 12.9, 12.8], "bonds_at_the_saddle": "Mo–Br 3.20 Å", "log10_prefactor": 12.6}, {"step": "MoBr4* + SiH3* → MoBr3* + SiH3Br*", "note": "Its top isn't a converged saddle, but is held where a learned potential's was.", "rev-vdW-DF2": [-0.82, 7.2, 7.9, 8.3], "r²SCAN+rVV10": [-0.73, 0.32, 7.8, 8.4, 8.8], "optB88-vdW": [-0.69, 0.47, 6.2, 7.0, 7.6], "RPBE": [0.52, 5.7, 6.6, 7.2], "log10_prefactor": 11.2}, {"step": "MoBr4* + Si* → MoBr3* + SiBr*", "rev-vdW-DF2": [-1.46, 2.3, 4.1, 5.3], "r²SCAN+rVV10": [-1.52, 1.28, -1.2, 1.2, 2.8], "optB88-vdW": [-1.3, 0.88, 3.0, 4.7, 5.8], "RPBE": [-1.6, 1.01, 1.6, 3.5, 4.8], "bonds_at_the_saddle": "Mo–Br 3.08 Å, Br–Si 2.42 Å", "log10_prefactor": 12.4}, {"step": "MoBr4* → MoBr4(g)", "rev-vdW-DF2": [2.99, 2.99, -13.0, -7.7, -3.9], "r²SCAN+rVV10": [3.01, 3.01, -13.3, -7.9, -4.1], "optB88-vdW": [2.96, 2.96, -12.8, -7.5, -3.8], "RPBE": [1.37, 1.37, 4.2, 6.6, 8.2], "log10_prefactor": 18.6}], "SiH3CH3*": [{"step": "SiH3CH3* → SiH3CH3(g)", "rev-vdW-DF2": [0.32, 0.32, 11.8, 12.2, 12.4], "r²SCAN+rVV10": [0.32, 0.32, 11.8, 12.2, 12.4], "optB88-vdW": [11.1, 11.6, 12.0], "RPBE": [-0.14, 0.0, 13.0, 13.1, 13.1], "log10_prefactor": 15.0}, {"step": "SiH3CH3* → SiH2CH3* + H*", "values": "as above"}, {"step": "SiH3CH3* → SiH3* + CH3*", "rev-vdW-DF2": [-1.09, 1.24, -1.8, 0.4, 2.0], "r²SCAN+rVV10": [-1.25, 1.25, -1.9, 0.4, 2.0], "optB88-vdW": [-1.08, 1.35, -2.9, -0.5, 1.2], "RPBE": [-1.08, 1.48, -4.3, -1.6, 0.3], "bonds_at_the_saddle": "C–Si 2.22 Å", "log10_prefactor": 11.4}]}, "the_precursor_alone": {"about": "One dose and purge of the precursor on the clean face at 400 °C, in rev-vdW-DF2's simulation.", "gases_given_off_less_taken_up_per_nm2": {"MoBr4(g)": -9.0, "SiBr4(g)": 5.1, "SiBr2(g)": 4.1, "MoBr3(g)": 0.0091, "Br(g)": 0.008}, "left_on_each_nm2": {"MoBr2*": 2.0, "MoBr3*": 1.1, "MoBr*": 0.23, "Br*": 0.063}, "one_of_its_routes": "3/20 MoSi2(s) + MoBr4(g) → 1/20 Mo3Si(s) + MoBr3* + 1/4 SiBr4(g)", "steps": [{"step": "MoBr4(g) → MoBr4*", "values": "as above"}, {"step": "MoBr4* → MoBr3* + Br*, with no saddle by assumption", "values": "as above"}, {"step": "5/7 MoSi2(s) → 1/7 Mo5Si3(s) + Si*", "times": "0.21", "values": "as above"}, {"step": "3/4 Mo5Si3(s) → 5/4 Mo3Si(s) + Si*", "times": "0.04", "values": "as above"}, {"step": "Br* + Si* → SiBr*", "times": "1/4", "values": "as above"}, {"step": "SiBr* + Br* → SiBr2*", "times": "1/4", "values": "as above"}, {"step": "SiBr2* + Br* → SiBr3*", "times": "1/4", "rev-vdW-DF2": [0.42, 0.52, 6.4, 7.4, 8.1], "r²SCAN+rVV10": [0.46, 0.63, 5.3, 6.4, 7.3], "optB88-vdW": [0.36, 0.58, 5.8, 6.9, 7.6], "RPBE": [0.25, 0.7, 4.5, 5.8, 6.7], "bonds_at_the_saddle": "Br–Si 2.42 Å", "log10_prefactor": 11.9}, {"step": "SiBr3* + Br* → SiBr4*", "times": "1/4", "rev-vdW-DF2": [1.61, 1.98, -7.9, -4.2, -1.6], "r²SCAN+rVV10": [1.72, 2.33, -11.6, -7.3, -4.2], "optB88-vdW": [1.63, 2.0, -8.0, -4.3, -1.7], "RPBE": [1.53, 2.05, -8.6, -4.8, -2.2], "bonds_at_the_saddle": "Si–Br 2.29 Å", "log10_prefactor": 13.2}, {"step": "SiBr4* → SiBr4(g)", "times": "1/4", "rev-vdW-DF2": [0.54, 0.54, 11.5, 12.3, 12.8], "r²SCAN+rVV10": [0.56, 0.56, 11.3, 12.1, 12.7], "optB88-vdW": [0.65, 0.65, 10.3, 11.3, 12.0], "RPBE": [-0.26, 0.0, 13.0, 13.1, 13.1], "log10_prefactor": 17.0}]}, "by_thermodynamics": {"about": "Each reactant's most favourable overall reaction by itself or with the film, whatever its rate, among the calculated solids and this network's gases, by rev-vdW-DF2's free energy at 300 °C.", "MoBr4": {"reaction": "8/7 MoSi2(s) + MoBr4(g) → 3/7 Mo5Si3(s) + SiBr4(g)", "electronic energy, and free energy at 200, 300 and 400 °C with each gas at 1 bar, in eV": {"rev-vdW-DF2": [-1.67, -1.53, -1.5, -1.47], "r²SCAN+rVV10": [-1.45, -1.31, -1.28, -1.25], "optB88-vdW": [-1.63, -1.49, -1.46, -1.43], "RPBE": [-1.31, -1.17, -1.14, -1.11]}, "agreement": "The functionals agree on the sign at 300 °C, where they differ by up to 0.36 eV, or 27% of its mean size."}, "SiH3CH3": {"reaction": "SiH3CH3(g) → SiC(s) + 3 H2(g)", "electronic energy, and free energy at 200, 300 and 400 °C with each gas at 1 bar, in eV": {"rev-vdW-DF2": [-0.01, -1.2, -1.38, -1.57], "r²SCAN+rVV10": [0.08, -1.11, -1.29, -1.48], "optB88-vdW": [0.03, -1.17, -1.35, -1.53], "RPBE": [0.6, -0.59, -0.77, -0.96]}, "agreement": "The functionals agree on the sign at 300 °C, where they differ by up to 0.61 eV, or 51% of its mean size."}}, "decomposition_in_the_gas": {"method": "Single points in Gaussian bases in our DFT code, on PBE0-D3(BJ) structures, for the single steps that a search with the learned potential OrbMol-v2 found likeliest. Saddles have transition-state theory's rates, and bonds that break without one a ceiling, from rejoining at every collision. The rates are for 10 Pa of the vapour in 100 Pa of N2, and are forward ones alone, so less is lost where the products rejoin. Surfaces, chains and routes of several steps aren't counted, and can be far faster. Against 5 measured rates of silanes' and aluminium alkyls' eliminations at high pressure, the rates were off by a mean factor of 18.1 in ωB97M-V, 19.8 in PBE0-D3(BJ) and 86.0 in r²SCAN-D4. As free-energy barriers, in ωB97M-V, 8 differences between them of over 0.2 eV (0.68 on average) were 29% off, and 100% had the right sign. So ωB97M-V missed our pass mark (tenfold, with differences under 50% off and 85% right in sign). No transition metal's rate was checked, nor the slowing at low pressure. These rates aren't in the simulation.", "MoBr4": {"fastest_at_400_°C": "MoBr4 → MoBr3 + Br", "log10 of a ceiling on the calculated channels' forward rate per second at 200, 300 and 400 °C": {"ωB97M-V": [-12.1, -7.7, -4.7], "PBE0-D3(BJ)": [-14.4, -9.6, -6.3], "r²SCAN-D4": [-16.7, -11.4, -7.8], "ωB97M(2)": [-14.8, -9.8, -6.5], "CCSD(T)": [-13.7, -9.0, -5.8]}}, "SiH3CH3": {"fastest_at_400_°C": "SiH3CH3 → SiHCH3 + H2", "doubts": ["This molecule is one of the check's. At 915 °C and high pressure, ωB97M-V's rate for single molecules is 1.8 times too slow."], "log10 of the calculated channels' forward rate per second at 200, 300 and 400 °C": {"ωB97M-V": [-14.1, -9.2, -5.7], "PBE0-D3(BJ)": [-12.9, -8.2, -4.9], "r²SCAN-D4": [-12.6, -7.9, -4.7], "ωB97M(2)": [-15.1, -10.0, -6.4], "CCSD(T)": [-14.6, -9.5, -6.0]}}}}, "simulated_growth": {"about": "Simulated every 25 °C. Growth is the metal's atoms a nm² in the last cycle, and counts from 0.15. It's unlimited, as in chemical vapour deposition, if it's over 30 or if a dose of the precursor by itself still deposits over a quarter as much after 200 to 1,900 s of it, on the shared steps, which lack any traps or routes that this cycle's add. That deposit may then still be changing, by tenfold or more. What one reactant deposits otherwise is named at about that share, and etching is a net loss of the metal. Such rates assume an endless supply of gas. Self-limited growth needn't be saturated, since the cycle may clear the residues that stop a reactant by itself. A window is where growth is self-limited, the metal's share of the deposit is within 9 at.% of the film's, the precursor doesn't go on depositing with its residues, and no foreign solid is named. One is named only if it's favoured at the end of every dose (in unlimited growth, of the precursor's), among the elements and the incomplete set of compounds, nearly all binary, that were calculated. The face also has to hold over one atom a nm² of each of its foreign elements, even if only in whole ligands, so a solid may be favoured within a window too. Of several, the one that gains most for each of its atoms is named, though another may be more stable. All four functionals put every checked deposition from a halide, a carbonyl or RuO4 too far uphill, by about half of its enthalpy's mean size, so a lack of growth, or etching, may be false even where they agree.", "doubt": "Any metal from the precursor by itself grows at this compound face's rates, though it would soon cover the face, so such growth may be false. MoBr3 leaves as fast as its vapour pressure in the model allows at 400 °C in r²SCAN+rVV10. That rate is an upper bound, and the pressure can be several powers of ten off, so any etching, onset or end of growth there is unsure. In rev-vdW-DF2 at 300 to 400 °C a dose converts or removes nearly all of the main solid in the one layer within reach, so with a deeper reach it might go on. Near or below the simulated amounts of CHC* and Si*, DFT's layers rebuild the face or react, so their saturation is unsure, and a real face may go on reacting. Whether rev-vdW-DF2 has a window rests on which adsorbates are assumed to crowd each other.", "rev-vdW-DF2": {"outcomes": {"50 to 125 °C": "no growth of MoSi2, with solid MoBr2 favoured", "150 °C": "no growth of MoSi2", "175 to 250 °C": "no growth of MoSi2, with solid C favoured", "275 °C": "self-limited growth, off the film's composition, with solid C favoured", "325 to 375 °C": "self-limited growth; a dose converts or removes nearly all of the main solid within reach, so the amounts may depend on that assumed depth", "400 to 450 °C": "self-limited growth, with solid C favoured; a dose converts or removes nearly all of the main solid within reach, so the amounts may depend on that assumed depth", "475 to 625 °C": "self-limited growth; a dose converts or removes nearly all of the main solid within reach, so the amounts may depend on that assumed depth", "650 °C": "unlimited growth; a dose converts or removes nearly all of the main solid within reach, so the amounts may depend on that assumed depth"}, "°C": [100, 150, 200, 250, 300, 350, 400], "Mo in a cycle": [0, 0.0075, 0.02, 0.1, 1.2, 10, 14], "Si in a cycle": [0, -0.011, 0, 0, 0.62, 21, 28], "Mo from the precursor alone": [0, 0, 0.009, 0, -0.025, 0, 0], "still_changing_in_the_last_cycle": "175 and 225 °C", "earlier_cycles_that_did_grow_where_the_last_doesn't,_if_ten_or_more": {"250 °C": 23}, "at_250_°C_where_the_cycles_give_no_growth": {"left_on_each_nm2": {"SiBr2CH3*": 2.9, "MoBr3*": 1.7, "H*": 1.7, "MoBr2*": 1.3}, "most_limiting_step": "SiH3CH3* → SiH2CH3* + H*, in the dose and purge of SiH3CH3. Its barrier on the bare face is 0.37 eV. Made ten times faster both ways, it raises the growth a few cycles later from 0.1 to 0.25, the most of 7 tried that pile up no residue. Over the last 20 of 200 more cycles the mean growth is 0.25 with that haste, and 0.1 without."}}, "r²SCAN+rVV10": {"outcomes": {"50 °C": "no growth of MoSi2, with solid MoBr2 favoured", "75 to 200 °C": "no growth of MoSi2", "225 to 300 °C": "no growth of MoSi2, with solid C favoured", "325 to 350 °C": "self-limited growth, off the film's composition, with solid C favoured", "375 to 475 °C": "self-limited growth; a dose converts or removes nearly all of the main solid within reach, so the amounts may depend on that assumed depth", "500 °C": "self-limited growth, with solid C favoured; a dose converts or removes nearly all of the main solid within reach, so the amounts may depend on that assumed depth", "525 to 650 °C": "self-limited growth; a dose converts or removes nearly all of the main solid within reach, so the amounts may depend on that assumed depth"}, "°C": [100, 150, 200, 250, 300, 350, 400], "Mo in a cycle": [0, 0, 0, 0.031, 0.089, 0.93, 8.5], "Si in a cycle": [0, 0, 0.007, -0.0064, 0.038, 0.79, 17], "Mo from the precursor alone": [0, 0, 0, 0, 0, 0, 0], "still_changing_in_the_last_cycle": "225 °C", "at_300_°C_where_the_cycles_give_no_growth": {"left_on_each_nm2": {"SiBr2CH3*": 2.8, "MoBr2*": 2.6, "H*": 1.8, "MoBr3*": 0.71}, "most_limiting_step": "SiH3CH3* → SiH2CH3* + H*, in the dose and purge of SiH3CH3. Its barrier on the bare face is 0.36 eV. Made ten times faster both ways, it raises the growth a few cycles later from 0.089 to 0.2, the most of 11 tried that pile up no residue. Over the last 20 of 200 more cycles the mean growth is 0.23 with that haste, and 0.088 without."}}, "optB88-vdW": {"outcomes": {"50 to 175 °C": "no growth of MoSi2, with solid MoBr2 favoured", "200 °C": "no growth of MoSi2, with solid MoC favoured", "225 to 275 °C": "no growth of MoSi2, with solid C favoured", "300 °C": "self-limited growth, off the film's composition, with solid C favoured", "325 °C": "self-limited growth, off the film's composition, with solid C favoured; a dose converts or removes nearly all of the main solid within reach, so the amounts may depend on that assumed depth", "350 to 650 °C": "self-limited growth; a dose converts or removes nearly all of the main solid within reach, so the amounts may depend on that assumed depth"}, "°C": [100, 150, 200, 250, 300, 350, 400], "Mo in a cycle": [0, 0, 0.012, 0.036, 0.36, 8.8, 15], "Si in a cycle": [0, 0, 0, 0, 0.13, 18, 30], "Mo from the precursor alone": [0, 0.018, 0.0087, -0.043, 0, 0, 0], "still_changing_in_the_last_cycle": "150 °C", "earlier_cycles_that_did_grow_where_the_last_doesn't,_if_ten_or_more": {"250 °C": 11}, "at_275_°C_where_the_cycles_give_no_growth": {"left_on_each_nm2": {"SiBr2CH3*": 3.0, "MoBr2*": 1.7, "H*": 1.7, "MoBr3*": 1.4}, "most_limiting_step": "SiBr2CH3* + Br* → SiBr3CH3*, in the dose and purge of SiH3CH3. Its barrier on the bare face is 1.99 eV. Made ten times faster both ways, it raises the growth a few cycles later from 0.1 to 0.23, the most of 7 tried that pile up no residue. Over the last 20 of 200 more cycles the mean growth is 0.23 with that haste, and 0.099 without."}}, "RPBE": {"outcomes": {"50 to 250 °C": "no growth of MoSi2", "275 °C": "no growth of MoSi2, with solid C favoured", "300 to 450 °C": "no growth of MoSi2", "475 to 525 °C": "self-limited growth, off the film's composition", "550 to 650 °C": "self-limited growth, off the film's composition; a dose converts or removes nearly all of the main solid within reach, so the amounts may depend on that assumed depth"}, "°C": [100, 150, 200, 250, 300, 350, 400], "Mo in a cycle": [0, 0, 0, 0, 0, 0, -0.016], "Si in a cycle": [-0.0054, 0, 0, 0, -0.0078, 0, -0.032], "Mo from the precursor alone": [0.011, -0.011, 0, -0.013, -0.038, "etches all within reach", "etches all within reach"], "at_400_°C_where_the_cycles_give_no_growth": {"left_on_each_nm2": {"MoBr*": 4.8, "Br*": 0.29, "H*": 0.15}, "most_limiting_step": "SiH3CH3* → SiH2CH3* + H*, in the dose and purge of SiH3CH3. Its barrier on the bare face is 0.51 eV. Made ten times faster both ways, it raises the growth a few cycles later from -0.016 to 1.2, the most of 22 tried that pile up no residue. Over the last 20 of 200 more cycles the mean growth is 1.2 with that haste, and -0.016 without."}}, "rev-vdW-DF2, if every adsorbate crowds every other": {"50 to 150 °C": "no growth of MoSi2, with solid MoBr2 favoured", "175 to 425 °C": "no growth of MoSi2", "450 to 600 °C": "self-limited growth; a dose converts or removes nearly all of the main solid within reach, so the amounts may depend on that assumed depth", "625 to 650 °C": "unlimited growth; a dose converts or removes nearly all of the main solid within reach, so the amounts may depend on that assumed depth"}, "rev-vdW-DF2, if a metal atom can join or leave the film with one halogen, as at a kink": {"50 to 125 °C": "no growth of MoSi2, with solid MoBr2 favoured", "150 to 175 °C": "no growth of MoSi2", "200 to 250 °C": "no growth of MoSi2, with solid C favoured", "275 °C": "self-limited growth, off the film's composition, with solid C favoured", "300 °C": "self-limited growth, off the film's composition, with solid C favoured; a dose converts or removes nearly all of the main solid within reach, so the amounts may depend on that assumed depth", "325 to 375 °C": "self-limited growth; a dose converts or removes nearly all of the main solid within reach, so the amounts may depend on that assumed depth", "400 to 450 °C": "self-limited growth, with solid C favoured; a dose converts or removes nearly all of the main solid within reach, so the amounts may depend on that assumed depth", "475 to 625 °C": "self-limited growth; a dose converts or removes nearly all of the main solid within reach, so the amounts may depend on that assumed depth", "650 °C": "unlimited growth; a dose converts or removes nearly all of the main solid within reach, so the amounts may depend on that assumed depth"}}, "one_simulated_cycle": {"about": "Cycle 7 of rev-vdW-DF2's simulation at 350 °C, on each nm². Only the largest amounts are given.", "doses": [{"dose": "MoBr4", "gases_given_off_less_taken_up": {"MoBr4(g)": -10, "SiBr2(g)": 9.7, "SiBr4(g)": 2.7, "C2H2(g)": 1.3, "HBr(g)": 0.52, "CH3(g)": 0.2, "C2H4(g)": 0.12}, "left_after_its_purge": {"MoBr3*": 1.8, "MoBr2*": 1.2, "SiBr3*": 0.59, "SiBr2CH3*": 0.21, "Br*": 0.098}, "change_in_solids": {"MoSi2(s)": -5.0, "Mo3Si(s)": 3.8, "Mo5Si3(s)": 0.15}}, {"dose": "SiH3CH3", "gases_given_off_less_taken_up": {"H2(g)": 61, "SiH3CH3(g)": -35, "CH3(g)": 18, "HBr(g)": 6.5, "C2H2(g)": 3.3, "C2H4(g)": 3.2, "SiBr2(g)": 1.7}, "left_after_its_purge": {"Si*": 7.6, "CH*": 2.0, "H*": 1.1, "CH3*": 0.51, "CHC*": 0.34}, "change_in_solids": {"MoSi2(s)": 15, "Mo3Si(s)": -3.8, "Mo5Si3(s)": -0.15}}]}, "simulated_window_up_to_400_°C": {"rev-vdW-DF2": "325 to 375 °C", "r²SCAN+rVV10": "375 to 400 °C", "optB88-vdW": "350 to 400 °C", "RPBE": "none", "agreement": "The functionals disagree on whether there is one.", "rev-vdW-DF2, if every adsorbate crowds every other": "none", "rev-vdW-DF2, if a metal atom can join or leave the film with one halogen, as at a kink": "325 to 375 °C", "caveat": "Within rev-vdW-DF2's window, a long dose of the precursor by itself favours solid MoBr2. It might go on decomposing on that solid, which the model can't show, so a real window may end far lower.", "solids_within_a_cycle": "At 350 °C rev-vdW-DF2 favours solid MoBr2 after MoBr4, by 0.09 eV an atom; and SiC after SiH3CH3, by 0.71 eV an atom. The model keeps such atoms on top, for another dose to remove, so a real film may be less pure, or that solid.", "self-limited growth, without the window's other conditions": {"rev-vdW-DF2": "275 to 400 °C", "r²SCAN+rVV10": "325 to 400 °C", "optB88-vdW": "300 to 400 °C", "RPBE": "none"}}}